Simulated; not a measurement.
{"material": "amorphous Si₇₂N₂₈ at 2.377 g/cm³", "nominal_atomic_percent": {"N": 28.0, "Si": 72.0}, "how_its_cells_were_made": "Learned potentials (NEPs) cooled 6 melts of about 100 atoms (starting temperature 3000 to 3300 K) at 5.2 to 23 K/ps, at the stated density. Of several coolings of each, the amorphous one of lowest energy was annealed by the learned potential PET-MAD. The amorphous ones were 5 from NEP89 and 1 from the NEP fitted to PBEsol. VASP, in r²SCAN+rVV10 without spin, then relaxed each glass's atoms at 0 K. Springs hindered gas molecules from forming while it was hot. The density is an input. So fast a quench leaves far more dangling bonds than a real film has, and the composition may really crystallise or unmix.", "cell": "Number 3 of 6. One cell's values scatter about the glass's.", "atoms_in_the_cell": {"N": 28, "Si": 72}, "structure": {"method": "A learned potential's quench, last relaxed in r²SCAN+rVV10 by our DFT code.", "cubic_cell_side_angstrom": 11.903, "positions_angstrom": {"N": [[11.64, 5.63, 5.22], [9.63, 3.85, 1.38], [8.31, 3.05, 3.81], [9.54, 5.27, 8.73], [6.64, 2.8, 6.11], [6.47, 5.22, 4.72], [0.34, 4.5, 0.13], [8.12, 4.02, 10.85], [4.77, 7.37, 5.78], [11.64, 7.81, 10.09], [11.34, 5.78, 2.34], [7.84, 0.45, 2.24], [8.9, 1.5, 11.83], [7.05, 2.89, 1.47], [10.35, 1.45, 2.4], [0.54, 5.15, 8.79], [9.9, 10.95, 0.72], [11.15, 8.04, 3.92], [10.97, 3.55, 4.07], [11.09, 3.41, 7.1], [11.09, 8.33, 1.05], [9.03, 4.71, 5.93], [9.89, 7.31, 6.68], [7.16, 6.13, 7.31], [9.97, 6.09, 11.59], [9.27, 8.88, 10.87], [7.65, 6.73, 10.0], [1.73, 4.32, 3.52]], "Si": [[1.4, 8.42, 6.22], [6.74, 3.66, 9.72], [1.16, 10.23, 7.89], [4.46, 0.91, 6.69], [9.3, 0.55, 1.32], [4.24, 5.97, 9.22], [10.48, 7.74, 11.41], [2.96, 5.62, 3.61], [10.66, 4.22, 5.65], [6.39, 10.08, 9.78], [11.8, 7.44, 2.39], [5.12, 9.1, 6.15], [3.16, 11.53, 8.28], [0.96, 11.54, 1.34], [4.43, 0.73, 11.9], [6.52, 5.89, 8.93], [7.63, 0.08, 8.71], [0.87, 1.11, 11.27], [2.78, 10.51, 2.47], [0.08, 1.06, 2.95], [6.45, 2.03, 7.85], [0.1, 4.89, 3.69], [6.38, 6.64, 5.76], [11.14, 2.02, 9.74], [5.43, 3.51, 1.62], [2.76, 11.85, 10.51], [10.94, 4.24, 8.66], [4.5, 9.6, 8.37], [10.51, 9.69, 3.8], [11.29, 7.29, 5.55], [11.81, 11.44, 4.74], [5.09, 4.51, 3.81], [4.75, 3.14, 5.86], [1.82, 2.75, 2.64], [2.97, 7.94, 9.29], [11.59, 11.83, 7.01], [3.95, 10.99, 5.27], [5.01, 2.98, 11.2], [8.86, 5.52, 10.35], [9.22, 0.77, 10.26], [6.79, 10.95, 2.28], [1.67, 5.66, 11.73], [0.96, 6.64, 9.67], [7.23, 1.93, 2.96], [10.01, 10.51, 10.91], [4.72, 11.7, 3.21], [1.4, 3.14, 0.37], [8.16, 10.0, 3.98], [0.3, 2.13, 7.66], [8.1, 8.41, 9.65], [7.69, 3.98, 5.14], [9.34, 11.09, 7.25], [1.83, 3.9, 8.48], [3.58, 8.97, 0.97], [8.98, 8.72, 7.38], [8.91, 5.9, 7.19], [9.81, 3.02, 2.94], [8.59, 0.05, 5.19], [8.39, 3.11, 0.38], [7.35, 8.74, 5.69], [1.86, 10.14, 4.64], [11.09, 10.03, 1.58], [10.76, 5.02, 0.87], [5.62, 10.46, 0.2], [6.48, 1.14, 5.14], [3.54, 4.86, 7.18], [2.33, 7.03, 1.75], [3.94, 1.71, 2.15], [3.12, 6.7, 5.77], [3.1, 4.12, 10.5], [0.25, 9.53, 10.04], [2.38, 9.55, 11.01]]}}, "density": {"method": "It's an input.", "g_per_cm3": 2.38}, "pressure": {"method": "The static pressure at that density, in r²SCAN+rVV10 by our DFT code.", "known_error": "It was within 1.5 GPa of VASP's in 19 films. It depends on the quench, and isn't a prediction of a deposited film's stress.", "gpa": -3.2}, "thermal_conductivity": {"method": "Calculated by the harmonic theory of Allen and Feldman, in r²SCAN+rVV10 without spin, by our plane-wave PAW DFT code. That relaxed the cell's atoms again at its volume, to 0.003 eV/Å, and found its force constants by perturbation theory, at 500 eV and the k-point (¼, ¼, ¼). They were interpolated to 4×4×4 wavevectors. The long-ranged forces of the Born charges are left out in this cell, where the filled and empty levels at that k-point, which may be a defect's, lie within 0.5 eV, and the levels there are smeared by 0.05 eV. A mode's diffusivity sums its couplings to the others by the heat flux, and we gave that sum's delta function a Gaussian's standard deviation of 1.3 meV, which is four spacings of the lower half of the modes. The modes have Bose–Einstein statistics, and the structure is frozen at every temperature. Anharmonicity, the long free paths of sound waves, any electrons' heat and a film's interfaces are left out.", "known_error": "It failed its check, and can read far too low. For 17 films of silicon nitride, silicon and carbon at room temperature, it gave a median 0.7 of the measured value, and 0.4 to 1.0 for eight in ten. It told them apart no better than one constant does. Hydrogenated silicon came out at a third of the measured value, and a bulk diamond-like carbon at under a tenth. Three carbon films read 0.8 to 1.5 at room temperature, and 0.4 to 0.9 at 100 K.", "cautions": ["Some of these results are doubtful; see the notes after them."], "at_300_k_w_per_m_k": 0.83, "along_x_y_and_z_at_300_k_w_per_m_k": [0.779, 0.875, 0.835], "by_temperature_w_per_m_k": {"100 K": 0.438, "150 K": 0.612, "200 K": 0.719, "250 K": 0.786, "300 K": 0.83, "400 K": 0.881, "500 K": 0.908, "600 K": 0.924}, "notes_on_the_results": {"cautions": ["In this cell, halving or doubling the Gaussian changes the value at 100 K by 18%."]}}, "run_times": ["r²SCAN+rVV10 relaxation, perturbation theory and Allen–Feldman sums in our DFT code (100 atoms): 641 s on 16 vCPUs (AMD EPYC)."]}